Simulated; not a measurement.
{"material": "amorphous Al₃O₃N", "defect": "Cl in place of N", "method": "These results are calculated by density functional theory, in the hybrid HSE06 unless a key names another functional. The film is modelled by 6 periodic cells, with no surface, which were chosen from 12 for a low energy and a wide gap. First the learned potential PET-MAD-S 1.6 quenched them from the melt at about 60 K/ps, with springs to keep hot anions from pairing. r²SCAN then aged each by keeping whichever of over 100 local disturbances lowered it, and r²SCAN+rVV10 relaxed it to zero stress. Plain r²SCAN then relaxed its atoms once more. Each site is a random N atom of a cell. The film only relaxes about the defect, and isn't melted or annealed with it, so an impurity that was there during growth may be bonded otherwise. Our plane-wave PAW DFT code relaxed each charge at fixed volume and spin, first in r²SCAN (500 eV) from distorted starts and from the neighbouring charges' structures, and then in HSE06 (450 eV) from the best of those, at the k-point (¼, ¼, ¼), with Γ too for the band edges. Spin–orbit coupling and zero-point motion are left out. Charged cells have Kumagai and Oba's correction, and vertical levels that of Gake et al., both in our own code, with the film's dielectric constants from perturbation theory in r²SCAN, at Γ in one to three of its cells.", "known_error": "In our tests, mostly on vacancies, H and main-group guests in oxides and nitrides, a site's thermodynamic level in HSE06 moved by 0.05 eV in VASP at the same structures (root mean square), by 0.2 in a cell four times as large, and by 0.2 with 60% more starts, which moved a mean of six sites by 0.1. Most hardly moved, and a few by 1 eV or more. Those starts moved HSE06's vertical levels by 0.4 eV, and formation energies in both HSE06 and r²SCAN by 0.2, apart from two sites in Si₃N₄. Where we compared them, HSE06's gaps of such cells lay from about 1.5 eV under measured ones (SiO₂ and AlN) to about 1 over (Nb₂O₅), so whether a level near an edge is in a real film's gap isn't settled.", "check_against_measurements": "We found no measured level of an identified defect in an amorphous nitride. In HSE06, eleven vertical levels in amorphous oxides were 0.9 eV from measured absorption, photoemission and detrapping energies (root mean square), which misses our bar of 0.6, though an absorption also has the attraction that these leave out. The error in a change was 1.2 eV, against 2.1 for predicting none. HSE06's thermodynamic levels in two silicate glasses failed against redox potentials in melts: under 80% of pairs were in order, and changes were worse than predicting none. A melt compensates each charge and these cells don't, and the errors follow the defect's charge, by about 1 eV for each unit.", "definitions": "A level is the Fermi level at which two relaxed charges are equal in energy, whatever barrier lies between them. A vertical level keeps the atoms of its first charge, and has no attraction between electron and hole. Each method's edges are its own highest filled and lowest empty levels of the same cell with nothing added. They can be tail states, and they and the film's own traps can lie on the miscoordinated atoms that a fast quench leaves. U is the level at which a charge gains an electron less that at which it loses one. It is given only at sites where every carrier is on or beside the defect, so its mean needn't be the difference of the mean levels. A carrier counts as spread if under about half of it lies in a sphere of 15 atoms' volume. So small a cell can't hold a shallow, hydrogen-like state. A state with no unpaired electron is spin-restricted. Each method has its own state of each charge, which is the lowest that it found, except that one with a spread carrier has to be 0.7 eV lower to count, and one with a carrier trapped elsewhere 0.5 eV. Charges that weren't tried can be lower, as the film itself can trap further carriers. A bond is any contact within 0.45 Å of the covalent radii's sum that no third atom bridges at over 80°. Formation energies have the Fermi level at the method's own valence edge, and exchange atoms with Cl₂ molecules and N₂ molecules. They leave out what the glass itself gained, where undoing the defect shows a gain. An atom's spin or share is that in its Voronoi cell.", "charges_tried": ["+2", "+1", "0", "−1"], "site": "6 of 6", "place_angstrom": [4.31, 8.11, 1.16], "bonds_of_the_N_that_was_there_in_r2scan": "Al at 1.92, Al at 1.93, Al at 1.93, Al at 1.93 Å", "the_host_cells_atoms_by_number_of_bonds_in_r2scan": {"Al": {"4": 30, "5": 16, "6": 2}, "N": {"3": 3, "4": 13}, "O": {"3": 41, "4": 7}}, "structure_before_relaxing_made_from_the_r2scan_host": {"lattice_angstrom": [[10.571, -0.073, -0.04], [-0.075, 10.86, 0.079], [-0.041, 0.079, 10.579]], "positions_angstrom": {"Al1": [8.94, 5.71, 9.36], "Al2": [2.01, 1.91, 4.9], "Al3": [0.2, 10.23, 4.51], "Al4": [6.07, 4.54, 8.64], "Al5": [5.34, 1.67, 9.8], "Al6": [-0.13, 4.74, 6.77], "Al7": [8.74, 5.24, 4.25], "Al8": [7.99, 3.13, 10.71], "Al9": [10.03, 6.71, 1.65], "Al10": [9.63, 2.26, 4.95], "Al11": [1.57, 8.31, 3.0], "Al12": [0.08, 1.65, 10.36], "Al13": [0.91, 4.6, 4.06], "Al14": [5.03, 9.9, 1.09], "Al15": [8.02, 10.0, 6.24], "Al16": [2.28, 0.01, 1.42], "Al17": [7.71, 8.81, 0.85], "Al18": [6.19, 1.69, 6.81], "Al19": [2.73, 2.69, -0.15], "Al20": [0.58, 1.85, 7.75], "Al21": [6.01, 4.5, 5.49], "Al22": [3.66, 4.23, 3.68], "Al23": [4.29, 7.11, 2.81], "Al24": [0.39, 4.37, 10.06], "Al25": [3.97, 7.96, 8.19], "Al26": [6.89, 2.9, 3.47], "Al27": [0.96, 7.15, 8.51], "Al28": [0.68, 9.63, 7.32], "Al29": [5.46, 6.88, 0.22], "Al30": [6.91, 6.31, 2.73], "Al31": [8.07, 0.53, 8.9], "Al32": [3.58, 2.64, 7.57], "Al33": [5.37, 4.1, 1.15], "Al34": [3.34, 5.34, 9.46], "Al35": [7.77, 6.62, 6.83], "Al36": [6.03, 8.68, 5.1], "Al37": [4.52, 1.37, 3.05], "Al38": [3.59, 10.78, 6.03], "Al39": [0.26, 7.02, 5.55], "Al40": [7.05, 8.45, 8.53], "Al41": [7.52, 11.0, 3.33], "Al42": [3.05, -0.09, 9.0], "Al43": [10.13, 9.89, 1.95], "Al44": [3.09, 5.43, 6.42], "Al45": [9.74, 9.33, 10.04], "Al46": [2.92, 8.38, 5.62], "Al47": [2.58, 8.2, 10.83], "Al48": [1.9, 5.64, 1.59], "N49": [0.14, 8.69, 8.81], "N50": [0.01, 5.43, 8.49], "N51": [9.47, 8.42, 1.13], "N52": [7.45, 0.49, 7.2], "N53": [2.71, 7.12, 9.28], "N54": [7.9, 9.62, 9.66], "N55": [7.01, 4.77, 4.01], "N56": [1.32, 5.42, 5.65], "N57": [7.09, 8.33, 6.63], "N58": [5.13, 5.26, 10.09], "N59": [9.25, 6.0, 5.9], "N60": [1.43, 7.4, 1.42], "N61": [3.48, 4.44, 7.88], "N62": [2.2, 4.49, 0.18], "N63": [1.21, 10.09, 2.79], "O64": [1.08, 2.79, 9.23], "O65": [9.74, 1.16, 8.77], "O66": [9.87, 5.59, 0.27], "O67": [1.92, 9.99, 5.71], "O68": [6.73, 9.95, 1.81], "O69": [4.72, 3.17, 2.85], "O70": [8.3, 1.82, 3.95], "O71": [3.13, 5.62, 2.83], "O72": [9.85, 9.91, 6.1], "O73": [6.52, 5.28, 7.01], "O74": [3.47, 1.07, 4.45], "O75": [7.2, 1.65, 10.07], "O76": [4.47, 1.2, 6.82], "O77": [6.24, 2.77, 5.45], "O78": [7.74, 4.36, 9.42], "O79": [10.08, 2.88, 6.63], "O80": [7.02, 7.21, 0.99], "O81": [1.45, 0.26, 8.03], "O82": [3.75, 7.12, 6.61], "O83": [4.87, 10.8, 10.08], "O84": [4.46, 9.4, 5.41], "O85": [5.84, 7.48, 3.78], "O86": [4.27, 4.78, 5.21], "O87": [4.53, 2.68, 0.38], "O88": [7.04, 3.47, 1.54], "O89": [7.08, 10.03, 4.72], "O90": [3.51, 9.62, 7.82], "O91": [3.01, 7.87, 3.92], "O92": [5.48, 7.89, 9.13], "O93": [0.49, 5.39, 2.6], "O94": [2.13, 3.34, 3.87], "O95": [10.22, -0.06, 0.38], "O96": [9.8, 2.95, 0.26], "O97": [0.29, 8.17, 4.24], "O98": [2.08, 2.31, 6.61], "O99": [2.36, 9.97, 10.57], "O100": [8.01, 6.91, 8.58], "O101": [8.71, 6.39, 2.9], "O102": [9.22, 10.39, 3.33], "O103": [3.4, 1.7, 9.1], "O104": [0.41, 1.23, 4.7], "O105": [5.68, 2.77, 8.27], "O106": [5.38, 5.71, 2.01], "O107": [9.87, 3.87, 4.27], "O108": [1.27, 7.86, 6.74], "O109": [6.21, 1.24, 3.05], "O110": [3.98, 0.13, 1.93], "O111": [1.74, 1.57, 0.8], "Cl112": [4.31, 8.11, 1.16]}}, "gap_in_hse06_ev": 3.96, "gap_in_r2scan_ev": 3.12, "levels": [{"charges": "+2/+1", "above_valence_edge_in_hse06_ev": 3.57, "below_conduction_edge_in_hse06_ev": 0.4, "above_valence_edge_in_r2scan_ev": 2.87, "notes_on_hse06": ["Here a carrier lies mainly on the film's atoms beyond the defect's first neighbours at charge +1, in a trap that the film has anyway or that the defect made."]}, {"charges": "+1/0", "above_valence_edge_in_hse06_ev": 3.29, "below_conduction_edge_in_hse06_ev": 0.68, "above_valence_edge_in_r2scan_ev": 2.56, "notes_on_hse06": ["Here a carrier lies mainly on the film's atoms beyond the defect's first neighbours at charge +1 and 0, in a trap that the film has anyway or that the defect made."]}, {"charges": "0/−1", "above_valence_edge_in_hse06_ev": 3.77, "below_conduction_edge_in_hse06_ev": 0.2, "above_valence_edge_in_r2scan_ev": 3.34, "notes_on_hse06": ["Here a carrier lies mainly on the film's atoms beyond the defect's first neighbours at charge 0 and −1, in a trap that the film has anyway or that the defect made."]}, {"charges": "+2/0", "above_valence_edge_in_hse06_ev": 3.43, "below_conduction_edge_in_hse06_ev": 0.54, "above_valence_edge_in_r2scan_ev": 2.71, "notes_on_hse06": ["Here a carrier lies mainly on the film's atoms beyond the defect's first neighbours at charge 0, in a trap that the film has anyway or that the defect made."]}], "states_in_hse06": [{"charge": "+2", "unpaired_electrons": 0, "lowest_of_the_charges_tried_at_fermi_levels": "below 3.43 eV", "formation_energy_in_hse06_ev": -3.32, "formation_energy_in_r2scan_ev": -1.95, "correction_included_in_hse06_ev": 0.91, "bonds_of_the_added_Cl": "Al at 2.29, Al at 2.30 Å", "unpaired_electrons_tried_in_either_method": [0], "starts": {"HSE06": 1, "r²SCAN": 7}, "largest_force_ev_per_angstrom": 0.018, "relaxed_positions_of_atoms_that_moved_over_0.15_angstrom": {"Al14": [5.53, 10.84, 1.4], "Al23": [4.32, 6.85, 3.08], "Al27": [0.92, 7.0, 8.42], "Al29": [5.6, 6.81, 0.08], "Al37": [4.5, 1.39, 3.28], "Al38": [3.59, 10.73, 6.17], "Al42": [2.91, -0.02, 8.99], "Al47": [1.79, 8.34, 10.4], "N49": [0.41, 8.66, 9.1], "O68": [7.01, 10.01, 1.88], "O69": [4.79, 3.13, 2.98], "O74": [3.44, 1.03, 4.61], "O83": [5.1, 10.99, 10.31], "O108": [1.07, 7.81, 6.81], "O109": [6.18, 1.13, 2.82], "O110": [3.98, 0.27, 2.05], "Cl112": [4.33, 8.3, 1.29]}}, {"charge": "+1", "unpaired_electrons": 1, "carriers": "some trapped elsewhere in the film", "formation_energy_in_hse06_ev": 0.25, "formation_energy_in_r2scan_ev": 0.91, "correction_included_in_hse06_ev": 0.49, "bonds_of_the_added_Cl": "Al at 2.30, Al at 2.32 Å", "atoms_with_most_spin": [{"atom": "Al22", "spin": 0.34, "from_the_added_atom_angstrom": 5.2, "bonds": "O at 1.75, O at 1.79, O at 1.80, O at 1.87 Å"}], "other_minima": [{"uncorrected_energy_over_this_in_hse06_ev": 0.49, "unpaired_electrons": 1, "carriers": "some spread over the cell"}], "unpaired_electrons_tried_in_either_method": [1], "starts": {"HSE06": 4, "r²SCAN": 16}, "largest_force_ev_per_angstrom": 0.019, "relaxed_positions_of_atoms_that_moved_over_0.15_angstrom": {"Al5": [5.31, 1.81, 9.71], "Al14": [5.29, 10.46, 1.14], "Al22": [3.55, 3.98, 3.96], "Al23": [4.33, 6.53, 3.47], "Al27": [0.92, 6.99, 8.42], "Al29": [5.55, 6.77, 0.17], "Al37": [4.51, 1.39, 3.21], "Al47": [1.78, 8.34, 10.4], "N49": [0.39, 8.64, 9.1], "N61": [3.6, 4.5, 7.81], "O68": [6.89, 10.06, 1.8], "O71": [3.02, 5.34, 2.93], "O83": [4.91, 10.95, 10.07], "O86": [4.43, 5.31, 4.95], "O91": [3.02, 7.69, 3.97], "O94": [1.96, 3.15, 3.76], "O108": [1.09, 7.8, 6.81], "O110": [4.0, 0.28, 1.95], "Cl112": [4.35, 8.35, 1.32]}}, {"charge": "0", "unpaired_electrons": 0, "carriers": "some trapped elsewhere in the film", "lowest_of_the_charges_tried_at_fermi_levels": "above 3.43 eV and below 3.77 eV", "formation_energy_in_hse06_ev": 3.54, "formation_energy_in_r2scan_ev": 3.47, "bonds_of_the_added_Cl": "Al at 2.29, Al at 2.32 Å", "trapped_pairs": [{"what": "a pair of electrons", "mainly_on": [{"atom": "Al22", "share": 0.28, "from_the_added_atom_angstrom": 5.3, "bonds": "O at 1.79, O at 1.86, O at 1.87, O at 1.94 Å"}, {"atom": "Al32", "share": 0.12, "from_the_added_atom_angstrom": 6.9, "bonds": "O at 1.80, N at 1.88, O at 1.89, O at 1.96 Å"}]}], "other_minima": [{"uncorrected_energy_over_this_in_hse06_ev": 0.18, "unpaired_electrons": 0}, {"uncorrected_energy_over_this_in_hse06_ev": 0.87, "unpaired_electrons": 2, "carriers": "some away from the defect"}], "unpaired_electrons_tried_in_either_method": [0, 2], "starts": {"HSE06": 3, "r²SCAN": 34}, "largest_force_ev_per_angstrom": 0.029, "relaxed_positions_of_atoms_that_moved_over_0.15_angstrom": {"Al4": [5.91, 4.57, 8.56], "Al5": [5.27, 1.82, 9.66], "Al14": [5.3, 10.49, 1.13], "Al22": [3.56, 3.94, 4.12], "Al23": [4.33, 6.52, 3.47], "Al27": [0.9, 6.98, 8.43], "Al32": [3.56, 2.75, 7.27], "Al33": [5.26, 4.06, 1.25], "Al37": [4.49, 1.41, 3.22], "Al47": [1.77, 8.35, 10.41], "N49": [0.38, 8.64, 9.12], "N61": [3.64, 4.53, 7.88], "O67": [1.95, 9.87, 5.8], "O68": [6.9, 10.09, 1.79], "O71": [3.0, 5.31, 3.0], "O74": [3.39, 0.92, 4.5], "O83": [4.9, 10.96, 10.06], "O86": [4.51, 5.42, 4.94], "O91": [3.03, 7.71, 3.95], "O94": [1.94, 3.13, 3.7], "O98": [1.94, 2.23, 6.68], "O103": [3.41, 1.8, 8.98], "O108": [1.05, 7.8, 6.84], "O110": [4.01, 0.31, 1.93], "Cl112": [4.36, 8.38, 1.3]}}, {"charge": "−1", "unpaired_electrons": 1, "carriers": "some trapped elsewhere in the film", "lowest_of_the_charges_tried_at_fermi_levels": "above 3.77 eV", "formation_energy_in_hse06_ev": 7.3, "formation_energy_in_r2scan_ev": 6.81, "correction_included_in_hse06_ev": 0.02, "bonds_of_the_added_Cl": "Al at 2.24, Al at 2.53, Al at 2.56 Å", "shortest_new_or_shortened_unbridged_contacts_between_the_films_cations": ["Al14–Al17 at 2.59 Å"], "atoms_with_most_spin": [{"atom": "Al22", "spin": 0.31, "from_the_added_atom_angstrom": 4.8, "bonds": "O at 1.74, O at 1.80, O at 1.80, O at 1.87 Å"}, {"atom": "Al32", "spin": 0.1, "from_the_added_atom_angstrom": 6.9, "bonds": "O at 1.80, O at 1.82, N at 1.87, O at 1.88, O at 2.17 Å"}], "other_minima": [{"uncorrected_energy_over_this_in_hse06_ev": 0.12, "unpaired_electrons": 1}, {"uncorrected_energy_over_this_in_hse06_ev": 0.52, "unpaired_electrons": 1, "carriers": "some spread over the cell"}], "unpaired_electrons_tried_in_either_method": [1], "starts": {"HSE06": 5, "r²SCAN": 33}, "largest_force_ev_per_angstrom": 0.03, "relaxed_positions_of_atoms_that_moved_over_0.15_angstrom": {"Al3": [0.36, 10.17, 4.65], "Al5": [5.29, 1.81, 9.68], "Al14": [5.19, 10.23, 0.93], "Al17": [7.55, 9.14, 0.96], "Al22": [3.6, 3.97, 3.91], "Al23": [4.32, 6.55, 3.4], "Al27": [0.91, 6.98, 8.46], "Al28": [0.7, 9.55, 7.51], "Al29": [5.62, 6.84, 0.11], "Al41": [7.77, 11.12, 3.45], "Al43": [9.87, 10.01, 2.1], "Al47": [1.77, 8.34, 10.43], "N49": [0.36, 8.6, 9.17], "N51": [9.34, 8.45, 1.21], "N61": [3.67, 4.55, 7.83], "O68": [8.12, 10.68, 1.79], "O71": [2.99, 5.34, 2.92], "O72": [9.9, 9.81, 6.35], "O83": [4.78, 10.96, 9.9], "O86": [4.43, 5.3, 4.93], "O91": [2.99, 7.7, 3.93], "O94": [1.99, 3.18, 3.78], "O95": [10.47, -0.15, 0.39], "O102": [9.4, 10.33, 3.79], "O103": [3.37, 1.84, 9.03], "O104": [0.49, 1.18, 4.91], "O106": [5.35, 5.63, 2.16], "O108": [1.08, 7.81, 6.88], "Cl112": [4.1, 7.98, 1.29]}}]}